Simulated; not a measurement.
{"formula": "Sc2Mg3Cu4", "space_group": "P-3m1", "property": "optical response and colour of a metal", "method": {"name": "r²SCAN", "program": "dft", "known_error": "In our tests on 21 metals, its reflectance near 633 nm missed the measured one by 4 percentage points in the median, but by 19 to 28 in copper, TiN and AuAl₂, and in an earlier test by 38 in VN."}, "notes": ["The spectrum is that of independent particles, without local fields or spin–orbit coupling. The free electrons' damping isn't calculated, but taken as 0.1 eV. The transitions between bands are smeared by 0.1 eV, and their lifetimes, which would smooth peaks and dips, are left out.", "A reflectance is a flat surface's at normal incidence, and the colour is that of its mirror reflection in daylight. They and ε are means over polarisations. The film is free-standing and has that mean ε, and the sunlight is AM1.5G. The sphere is far smaller than the wavelength, and a value for a range is a mean over photon energy.", "r²SCAN puts the filled d bands of Cu too high, so any transitions from them begin too low, in a true metal by some tenths of an eV.", "The lowest plasmon is taken as the first energy at which ε₁ rises through zero with an ε₂ under 2, or under 5 if that zero is sharp. The strongest peak of energy loss can lie far higher. Over 8 eV ε₁ often grazes zero, so the plasmon can be many eV wide, and another zero could have counted. Its energy hasn't been tested against measurement."], "values": {"unscreened_plasma_energy_of_free_electrons_eV": 4.74, "polarisation_of_plasmon_and_onset": "none, as they are those of the mean ε", "lowest_plasmon_eV": 12.81, "interband_onset_eV": null, "reflectance_percent": {"450 nm": 44, "550 nm": 51, "633 nm": 62, "650 nm": 63}, "permittivity_at_633_nm": {"ε1": -8.0, "ε2": 11}, "interband_ε2": {"0.5 eV": 78, "0.75 eV": 40, "1 eV": 32, "1.25 eV": 21, "1.5 eV": 16, "2 eV": 9.7, "3 eV": 9.1, "5 eV": 8.1}, "plasmonic_quality_−ε1/ε2_at_633_nm": 0.76, "colour_CIELAB": {"L*": 78, "a*": 4, "b*": 9, "C*": 9}, "sunlight_absorbed_by_an_opaque_piece_percent": 35, "daylight_through_a_10_nm_film_percent": 40, "width_of_hyperbolic_range_eV": 0.0, "absorption_of_a_small_sphere_in_water_um2_per_um3": {"400 to 700 nm": 26, "700 to 1350 nm": 5.3}, "mean_interband_ε2_from_800_to_2500_nm": 33}, "structure": {"cell": {"a": 4.517, "c": 8.485}, "sites": [["Sc", "2d", "1/3", "2/3", 0.2099], ["Mg", "1a", 0, 0, 0], ["Mg", "2d", "1/3", "2/3", 0.5805], ["Cu", "2c", 0, 0, 0.3543], ["Cu", "2d", "1/3", "2/3", 0.8987]], "relaxed_in": "r²SCAN", "starting_structure": "a calculated one from the Alexandria database"}, "ground_state": {"method": "r²SCAN", "program": "dft", "energy_above_hull_meV_per_atom": 47, "magnetic_order": "none"}, "notes_on_the_results": {"notes": ["The free electrons' plasma energy is 4.74 eV (4.8 across c and 4.7 along c). The mean ε₁ first rises through zero at 3.21 eV, but with an ε₂ of 9.4 that is too damped to count as a plasmon. The lowest zero that is sharp, or has little loss, is the plasmon at 12.81 eV.", "The mean ε₂ of the transitions between bands is already over 1 at 0.3 eV, the lowest energy that is looked at, so no onset is given. A clear window, in which it stays under 1 just above the plasmon, is looked for only where the plasmon lies under 5 eV.", "At 633 nm, by axis, ε is −5.6 + 9.4i across c and −13 + 13i along c. Depending on the polarisation, it reflects 57% across c and 71% along c, a contrast of 14 points.", "The absorption of a small sphere of it in water has no strong, clear peak between 0.5 and 5 eV, but rises to 64 μm² per μm³ by 5 eV. The sphere's plasmon needs ε₁ near −3.5 and a small ε₂.", "From 2.63 eV to 2.99 eV, ε₁ is negative for one polarisation and positive for another, and that is the widest of several such stretches. But to count as hyperbolic it has to be larger in size than ε₂ in both, and no such range is 0.05 eV wide. Within that stretch it comes nearest at 2.76 eV, where ε is 0.59 + 9.9i across c and −3.9 + 7.7i along c."]}, "run_times": {"this_property": ["r²SCAN single point with independent-particle optics (9 atoms, 450 k-points, 121 bands, k·p interpolation between the k-points): 78 s on 4 vCPUs (AMD EPYC)."]}}